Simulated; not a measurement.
{"formula": "C6H8N2O2S2", "space_group": "P2_1/c", "property": "relaxed structure and formation energy", "method": {"name": "r²SCAN+rVV10", "program": "dft", "known_error": "On molecular and organic crystals with hydrogen in our tests, none with a Hubbard U, it put 14 formation energies 0.1 eV per atom below their measured enthalpies, and made volumes 5% too small, on average. Its competing phases and elements may have used any of our builds. Put on one zero, their energies agreed within 0.13 meV per atom in nine of ten, but about one magnetic run in fifty ended in another state."}, "notes": ["The hull is built from a list of measured and predicted phases of these elements, in the same method. Most of those were relaxed by a learned potential and then loosely by DFT, which in a few left the potential's cell as it was.", "The formation energy leaves out zero-point energy, which matters with so much hydrogen.", "The cohesive energy is relative to free atoms, and not to free molecules.", "An organic compound can lie far above the hull and still keep, since its bonds change only over high barriers.", "The groups are judged by their atoms' distances, and leave out bonds to metals.", "A label such as C1 counts that element's sites, in the structure's order.", "The formation energy is relative to graphite, H₂ molecules, O₂ molecules, N₂ molecules and orthorhombic S₈.", "Our list of phases has no other structure of this formula, so none was compared.", "In a crystal of molecules, the gap in r²SCAN+rVV10 was typically 35 to 45% narrower than by G₀W₀ in our tests."], "structure": {"cell": {"a": 7.966, "b": 8.399, "c": 11.935, "beta": 97.84}, "sites": [["C", "4e", 0.0759, 0.176, 0.4757], ["C", "4e", 0.1546, 0.1627, 0.9748], ["C", "4e", 0.2086, 0.0783, 0.0697], ["C", "4e", 0.3145, 0.6376, 0.4877], ["C", "4e", 0.3396, 0.6788, 0.2916], ["C", "4e", 0.3617, 0.6533, 0.8383], ["H", "4e", 0.0462, 0.6706, 0.0782], ["H", "4e", 0.0571, 0.147, 0.5622], ["H", "4e", 0.1576, 0.0846, 0.4464], ["H", "4e", 0.1873, 0.1315, 0.1495], ["H", "4e", 0.2532, 0.6776, 0.2126], ["H", "4e", 0.2452, 0.5847, 0.8205], ["H", "4e", 0.4614, 0.627, 0.2788], ["H", "4e", 0.4649, 0.5937, 0.8046], ["O", "4e", 0.0337, 0.0741, 0.7674], ["O", "4e", 0.3178, 0.1861, 0.7981], ["N", "4e", 0.2675, 0.5865, 0.3787], ["N", "4e", 0.2877, 0.5665, 0.5796], ["S", "4e", 0.1889, 0.095, 0.8438], ["S", "4e", 0.4176, 0.6787, 0.9902]], "relaxed_in": "r²SCAN+rVV10", "before_relaxation": {"source": "a measured one from the Crystallography Open Database", "space_group": "P2_1/c", "cell": {"a": 8.391, "b": 8.434, "c": 12.09, "beta": 98.04}, "sites": [["C", "4e", 0.0806, 0.1825, 0.4696], ["C", "4e", 0.1623, 0.1597, 0.9703], ["C", "4e", 0.2158, 0.0779, 0.0629], ["C", "4e", 0.3161, 0.6362, 0.4814], ["C", "4e", 0.3272, 0.6832, 0.2874], ["C", "4e", 0.3601, 0.6577, 0.8341], ["H", "4e", 0.0269, 0.6899, 0.0739], ["H", "4e", 0.0709, 0.1514, 0.5464], ["H", "4e", 0.1441, 0.1032, 0.4358], ["H", "4e", 0.196, 0.1306, 0.1319], ["H", "4e", 0.2453, 0.6888, 0.2216], ["H", "4e", 0.2617, 0.5961, 0.8119], ["H", "4e", 0.4268, 0.6382, 0.266], ["H", "4e", 0.4475, 0.6143, 0.7974], ["O", "4e", 0.0411, 0.065, 0.77], ["O", "4e", 0.3044, 0.1834, 0.7932], ["N", "4e", 0.2703, 0.5851, 0.375], ["N", "4e", 0.2935, 0.5664, 0.572], ["S", "4e", 0.1896, 0.0899, 0.8409], ["S", "4e", 0.411, 0.6804, 0.9826]]}}, "values": {"formation_energy_eV_per_atom": -0.178, "energy_above_hull_meV_per_atom": 275, "cohesive_energy_eV_per_atom": 4.5, "band_gap_eV": 3.15, "gap_is_direct": false, "least_direct_gap_eV": 3.21, "density_g_per_cm3": 1.72, "volume_Å3_per_atom": 9.89, "magnetic_order": "none", "covalent_groups_of_non_metals_per_formula_unit": {"C6H8N2O2S2": 1}, "dimensions_of_bonding": 0, "is_polar": false, "nearest_neighbours_Å": {"C–H": 1.09, "C–N": 1.29, "C–C": 1.36, "O–S": 1.44, "C–S": 1.72}, "neighbours": {"C1": "3 H at 1.09 Å and 1 C at 1.49 Å", "C2": "2 C at 1.36 and 1.49 Å (124° apart) and 1 S at 1.72 Å", "C3": "1 H at 1.09 Å, 1 C at 1.36 Å and 1 N at 1.37 Å (C–C–N 129°)", "C4": "2 N at 1.29 and 1.37 Å (127° apart) and 1 S at 1.75 Å", "C5": "2 H at 1.09 Å (110° apart), 1 N at 1.47 Å and 1 C at 1.52 Å (N–C–C 105°)", "C6": "2 H at 1.09 Å (111° apart), 1 C at 1.52 Å and 1 S at 1.82 Å (C–C–S 105°)", "H1, H2, H3, H4, H5, H6, H7 and H8": "1 C at 1.09 Å", "O1 and O2": "1 S at 1.44 to 1.45 Å", "N1": "2 C at 1.37 and 1.47 Å (115° apart) and 1 S at 1.68 Å", "N2": "2 C at 1.29 and 1.37 Å (118° apart)", "S1": "2 O at 1.44 and 1.45 Å (115° apart), 1 N at 1.68 Å and 1 C at 1.72 Å", "S2": "2 C at 1.75 and 1.82 Å (92° apart)"}, "lowest_mixture_of_other_formulas": [{"formula": "(NH4)2SO4", "space_group": "Pna2_1", "share_of_atoms": 0.375, "formation_energy_eV_per_atom": -0.92, "structure_is_from": "the Materials Project"}, {"formula": "C", "share_of_atoms": 0.3}, {"formula": "(NH4)2S5", "space_group": "P2_1/c", "share_of_atoms": 0.188, "formation_energy_eV_per_atom": -0.3, "structure_is_from": "the Materials Project"}, {"formula": "(NH4)2S", "space_group": "Fm-3m", "share_of_atoms": 0.138, "formation_energy_eV_per_atom": -0.377, "structure_is_from": "OQMD"}], "energy_above_that_mixture_meV_per_atom": 275}, "measured": ["Measured at 298 K: a = 8.391 Å, b = 8.434 Å, c = 12.090 Å and β = 98.04° (Evain et al., Acta Crystallographica E, 2002; COD 2201123). The relaxed volume is 6.6% smaller. In the measured cell, the relaxed fractional coordinates put every atom but H within 0.13 Å of its measured place, and every H within 0.33 Å. A measured place of H is often rough, above all where it was found with X-rays, which hardly see H and put it too near the atom that it is bonded to.", "Measured: volume 10.59 Å³/atom (298 K, diffraction)."], "notes_on_the_results": {"notes": ["DFT reaches this structure both by itself and after a learned potential has taken the relaxation's first steps. No distortion of lower symmetry was looked for, except any that an order of spins or orbitals brings, so the crystal may be unstable against one.", "Its volume ends 7% smaller than in the measured structure from which it began. The calculation leaves out thermal and zero-point expansion.", "The strongest bonds, judged by their lengths, form separate C₆H₈O₂N₂S₂ groups, and the shortest contact between those is H–H at 2.14 Å. Between atoms other than H it is C–N at 3.15 Å.", "No moments survive from a start with parallel spins.", "The band gap is indirect, from the zone-boundary point k = (0, 0.5, 0.5) to Γ. The least direct gap lies at a point near k = (0.22, 0.42, 0.22). Here k is in the reciprocal axes of the conventional cell."]}, "run_times": {"relaxation_and_ground_state": ["The learned potential PET-MAD, first guess at the structure, which DFT may not use (80 atoms): 36 s on 4 vCPUs (AMD EPYC).", "r²SCAN+rVV10 single point, 2 runs (80 atoms, 12 k-points, spin-polarised): 16 to 22 s each on 16 vCPUs (Intel Xeon).", "r²SCAN+rVV10 relaxation, 4 runs (80 atoms): from 18 s (8 k-points, 10 steps) to 56 s (12 k-points, 16 steps) on 16 vCPUs (Intel Xeon), summing to 2.3 min.", "r²SCAN+rVV10 single point with band energies, 2 runs (80 atoms, 12 k-points): 36 s (bands at 43 k-points) and 61 s (bands at 56 k-points) on 16 vCPUs (Intel Xeon).", "Together these used 75 vCPU-minutes."]}}